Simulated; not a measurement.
{"property": "capture of carriers at a defect's level", "host": "monoclinic HfO₂", "formula": "HfO2", "space_group": "P2_1/c", "defect": "Zr on a site of Hf next to an interstitial Cu", "symbol": "Zr_Hf–Cu_i", "level": "(+3/+2)", "series": ["Capture at the levels of Zr_Hf–Cu_i in monoclinic HfO₂", "Capture at the (+3/+2) level of Zr_Hf in monoclinic HfO₂, alone and with a neighbouring defect", "Capture at the (+3/+2) level of Cu_i in monoclinic HfO₂, alone and with a neighbouring defect"], "method": "Every value is calculated by DFT, and not measured, in our plane-wave PAW DFT code. Each is under its method's name: the screened hybrid HSE06; DD-r²SCAN, which is r²SCAN with a share of 1/ε∞ = 0.22 of unscreened exact exchange; the middle-range hybrid HISS; or plain r²SCAN, whose gap is too narrow. The cell has 144 sites, on r²SCAN's lattice, with one mean-value k-point and smooth cutoffs centred on 510 eV (HSE06 and HISS) and 540 eV (DD-r²SCAN and r²SCAN). Each charge's start came from a search of many sites, shapes and spins in r²SCAN and HSE06, on an earlier build. HSE06 relaxed those starts. To find two states that a downhill path joins, one charge's structure is then given the other charge and relaxed. Each method relaxed both states at those spins, and followed each along the line through the minima, with closed shells kept unpolarised. Lower electronic states were searched for at both minima's structures, and not at the other points. The points take a looser SCF tolerance than the default, which moved a test's energy by under 0.2 meV. Where the carrier leaves its orbital on the defect, the difference of the two curves is extended as a straight line. Levels have Kumagai and Oba's correction (Phys. Rev. B 89, 195205), and count from that method's own band edges. The ions beyond the cell are added, as a second vibration that a point charge displaces, to the relaxation energies, Huang–Rhys factors, light, barriers and cross-sections. Cross-sections follow Alkauskas, Yan and Van de Walle (Phys. Rev. B 90, 075202), on each method's anharmonic curves. All take HSE06's electron–phonon coupling with the bands within 26 meV of the edge, uncorrected for the cell's charge, and a point charge's Sommerfeld factor at HSE06's harmonic mean mass. That analysis is by our own code. There is no spin–orbit coupling, dispersion term, vibrational entropy or narrowing of the gap by vibrations.", "lab_check": {"result": "This kind missed most of the marks that were set before it was compared with measurements. Only its levels passed. The figures are HSE06's, mostly for Si, Ge and GaN, and no gate oxide or silicon nitride was checked.", "levels": "Passed in HSE06 and DD-r²SCAN, and missed in the other two. 55 of 57 were found, and missed by 0.13 eV on average (10% of the gap), and by up to 0.67. DD-r²SCAN's missed by 0.13, HISS's by 0.18 and r²SCAN's by 0.28. Differences within a host missed by 0.14 eV, which is 90% of their mean size, though those over 0.2 eV had the right sign in 93% of pairs. The only three in oxides (Ga₂O₃ and ZnO) were all about 0.4 eV too shallow (34 to 71% of their depth). HSE06's gaps of GaN and AlN are 8% too narrow, and the other hybrids' 5 to 16% too wide. Oxides' gaps may be further off.", "relaxation_energies": "Missed. 20 were too large by 0.17 eV on average (53% of the measured mean), as an offset and not a factor, and the other hybrids' were larger still. In GaN about 0.07 eV of that comes from how the measured ones are defined. Changes within a host were good to 28%, and those over 0.1 eV had the right sign in 96% of pairs. Ten phonon energies were 37% too low, largely as they leave out the ions beyond the cell.", "light": "Missed. All 16 energies were too low, by 0.45 eV on average (17%; DD-r²SCAN's missed by 12% and HISS's by 11%) and by up to 1.3 in ZnO, though changes over 0.2 eV within a host all had the right sign. Ten widths in GaN were within 11% on average, but their order was unreliable.", "cross_sections": "Missed badly. 30 of 44 got a value. The 16 that release under three times their relaxation energy were off by a median factor of 10, and by up to 10⁵. The other 14 were off by a median factor of about 6,000, and by up to 10¹⁰ or more, nearly all too low, as were all 7 at attractive centres.", "barriers": "Missed. The cross-sections' own had a value for only 11, which missed by 0.02 eV on average, or as much as their size. Of the 16 classical barriers on the curves, 8 were under 0.1 eV, and the rest were 0.12 to 2.3 eV. So a high barrier or a small cross-section here doesn't show that the real capture is slow."}, "known_error": "A random sample, of 69 levels of 25 defects, was repeated in HSE06 in a cell about twice as large, at one k-point. In gaps over 2 eV the levels moved by 0.3% of the gap on average, the relaxation energies by 1.5% of their mean and the barriers by 5% of theirs. In narrower gaps those were 1.3%, 7% and 27%, the last mostly in a few cases. Cross-sections typically moved under twofold, but at worst by over 10⁵ (in Ge). By the later, fuller set of those repeats, about one in nine distances between the minima, and one in seven Huang–Rhys factors, moved by 10% or more. Searching 26 crossings in all coordinates changed their barriers by about 20% of their mean, and lowered 5 by over 0.1 eV. In a small cell, VASP's HSE06 repeated 172 sums of the two relaxation energies to 0.3% of their mean in the wider gaps, and to 0.5% in the narrower. In one more it ended in another electronic state, and was 55% higher. A barrier that rests on an extended curve is rough. Searching 61 defects again, with three times the random moves, found a lower state at 7 of their 183 stable charges (4%).", "definitions": "Q is the mass-weighted distance along the straight line from the higher charge's minimum (x = 0) to the lower's (x = 1). A charge's relaxation energy is its energy at the other's structure above its own minimum. Its phonon energy is from the cell's curvature along Q about that minimum, and its Huang–Rhys factor counts the phonons in its relaxation. A barrier on the curves is the least classical energy at which the two states meet, with the carrier at its band's edge. Tunnelling or a crossing off the line can make a real activation energy far lower, and a repulsive centre's field adds to it. Marcus's is (released − λ)²/4λ, for the mean relaxation energy λ, where the two are within twofold. A capture is inverted if it releases more than the final charge's relaxation energy. Light's energies are vertical ones, between the level and that band's edge. They're given where they lie in the gap and both charges keep the carrier on the defect, and don't show that it glows. A width is at half height, for a Gaussian. It takes one vibration along the line for all those in the cell, and so is narrower than they would give wherever soft and stiff ones both take part. A cross-section is for direct capture by many phonons alone, into one final structure, and is the coefficient over √(3kT/m), with the density-of-states mass. It leaves out capture through excited or hydrogen-like states, other vibrations, Auger capture and light, so a real one can be far larger. The carrier is taken to be in its band, though many oxides trap holes by themselves. A host's atom between the sites, with an empty site beside it, has sometimes just swung aside by about 1 Å, with its bonds whole. A small v is a vacancy.", "notes_with_values_in_HSE06_unless_they_name_another_method": ["In this host HSE06 traps a hole with no defect, about 0.11 eV from its band's edge. So a defect binds one only by as much as its level is deeper than that."], "band_gap_eV": {"HSE06": 5.72, "DD-r²SCAN": 6.58, "HISS": 6.58, "r²SCAN": 4.59}, "level_above_valence_band_eV": {"HSE06": 0.64, "DD-r²SCAN": 0.94, "HISS": 0.91, "r²SCAN": 0.33}, "distance_between_the_minima_u½Å": {"HSE06": 1.97, "DD-r²SCAN": 1.97, "HISS": 1.98, "r²SCAN": 1.87}, "longest_move_of_an_atom_Å": {"HSE06": 0.1, "DD-r²SCAN": 0.1, "HISS": 0.11, "r²SCAN": 0.09}, "part_of_each_relaxation_energy_from_ions_beyond_the_cell_eV": 0.28, "states": [{"charge": 3, "net_spin_μB": 0, "structure_in_HSE06": "One Cu lies between the sites, with 4 O at 1.80 to 1.81 Å and 2 Hf at 2.59 Å. One Zr lies on a 7-fold site of Hf, with 7 O at 2.03 to 2.33 Å. Those two atoms are 3.80 Å apart.", "relaxation_energy_eV": {"HSE06": 1.0, "DD-r²SCAN": 1.04, "HISS": 1.12, "r²SCAN": 0.79}, "phonon_energy_meV": {"HSE06": 42, "DD-r²SCAN": 43, "HISS": 45, "r²SCAN": 38}, "Huang_Rhys_factor": {"HSE06": 21.0, "DD-r²SCAN": 21.0, "HISS": 22.0, "r²SCAN": 17.0}}, {"charge": 2, "net_spin_μB": 1, "structure_in_HSE06": "One Cu lies between the sites, with 4 O at 1.90 to 1.91 Å and 2 Hf at 2.55 Å. One Zr lies on a 7-fold site of Hf, with 7 O at 2.03 to 2.25 Å. Those two atoms are 3.79 Å apart.", "relaxation_energy_eV": {"HSE06": 1.11, "DD-r²SCAN": 1.15, "HISS": 1.23, "r²SCAN": 0.95}, "phonon_energy_meV": {"HSE06": 41, "DD-r²SCAN": 42, "HISS": 43, "r²SCAN": 39}, "Huang_Rhys_factor": {"HSE06": 24.0, "DD-r²SCAN": 24.0, "HISS": 25.0, "r²SCAN": 21.0}}], "electron_capture": {"reaction": "Zr_Hf–Cu_i(+3) + e⁻ → Zr_Hf–Cu_i(+2)", "centre": "attractive", "energy_released_eV": {"HSE06": 5.08, "DD-r²SCAN": 5.64, "HISS": 5.67, "r²SCAN": 4.26}, "barrier_on_the_curves_eV": {"HSE06": "over 2.5", "DD-r²SCAN": "over 2.5", "HISS": "over 2.5", "r²SCAN": "over 2.5"}, "Marcus's_barrier_eV": {"HSE06": "over 2.5", "DD-r²SCAN": "over 2.5", "HISS": "over 2.5", "r²SCAN": "over 2.5"}, "emitted_light_eV": {"HSE06": 3.97, "DD-r²SCAN": 4.48, "HISS": 4.43, "r²SCAN": 3.3}, "its_width_at_0_K_eV": {"HSE06": 0.59, "DD-r²SCAN": 0.6, "HISS": 0.62, "r²SCAN": 0.54}, "doubts_on_the_cross_section": "In HSE06 the capture releases over three times its relaxation energy, where one vibration gives far too little, and other routes usually take over. The coupling along the line is very weak, as it is where symmetry forbids it, so other vibrations, or a band just past the edge, may carry the capture. An attractive centre often captures much faster through its hydrogen-like states.", "direct_multiphonon_cross_section_at_300_K_cm²": {"HSE06": "under 1e-24", "DD-r²SCAN": "under 1e-24", "HISS": "under 1e-24", "r²SCAN": "under 1e-24"}, "in_HSE06": {"coupling_eV_per_u½Å": 0.0006, "coupling_taken_at": "Zr_Hf–Cu_i(+2)", "Sommerfeld_factor_at_300_K": 31.0}}, "hole_capture": {"reaction": "Zr_Hf–Cu_i(+2) + h⁺ → Zr_Hf–Cu_i(+3)", "centre": "repulsive", "energy_released_eV": {"HSE06": 0.64, "DD-r²SCAN": 0.94, "HISS": 0.91, "r²SCAN": 0.33}, "barrier_on_the_curves_eV": {"HSE06": 0.04, "DD-r²SCAN": 0.0, "HISS": 0.01, "r²SCAN": 0.08}, "Marcus's_barrier_eV": {"HSE06": 0.04, "DD-r²SCAN": 0.01, "HISS": 0.02, "r²SCAN": 0.08}, "absorbed_light_that_frees_the_carrier_eV": {"HSE06": 1.75, "DD-r²SCAN": 2.1, "HISS": 2.14, "r²SCAN": 1.28}, "doubts_on_the_cross_section": "A point charge overstates the repulsion of so heavy or weakly screened a carrier.", "direct_multiphonon_cross_section_at_300_K_cm²": {"HSE06": 3.1e-20, "DD-r²SCAN": 1.1e-19, "HISS": 7.4e-20, "r²SCAN": 7e-21}, "its_range_among_the_hybrids_in_decades": 0.6, "in_HSE06": {"coupling_eV_per_u½Å": 0.035, "coupling_taken_at": "Zr_Hf–Cu_i(+3)", "Sommerfeld_factor_at_300_K": 6.9e-06, "coefficient_at_300_K_cm³_per_s": 2e-13, "cross_section_cm²": {"150 K": 7.5e-22, "450 K": 1.8e-19}, "its_activation_energy_near_300_K_eV": 0.12}}, "agreement_between_methods": {"the_level_lies": {"in the gap's lower half": "HSE06, DD-r²SCAN, HISS and r²SCAN"}, "the_lower_barrier_on_the_curves_is": {"the hole's": "HSE06, DD-r²SCAN, HISS and r²SCAN"}, "the_electron's_capture_is": {"inverted": "HSE06, DD-r²SCAN, HISS and r²SCAN"}, "the_hole's_capture_is": {"not inverted": "HSE06, DD-r²SCAN, HISS and r²SCAN"}, "range_of_λ_among_the_hybrids_as_percent_of_its_mean": 11}, "atoms_in_HSE06": {"orbital_that_takes_the_carrier": "By Löwdin's projections at x = 0.5 and one k-point, which can make like atoms differ, it has 37% on Cu1 (mostly d), 13% on O3 (mostly p), 13% on O1 (mostly p), 13% on O2 (mostly p) and 13% on O4 (mostly p), and 1% on the half of the atoms that is furthest from the defect.", "bonds_and_near_distances_that_change_most_Å_from_+3_to_+2": ["O3–Cu1 1.808 → 1.909", "O4–Cu1 1.810 → 1.910", "O2–Cu1 1.803 → 1.902", "O1–Cu1 1.802 → 1.901", "O3–Zr1 2.326 → 2.228", "Hf3–O4 2.311 → 2.215"], "columns": "atom | place at x = 0, in Å from the defect's middle | move to x = 1, in Å | moments at x = 0 and 1, in μB | Bader charges likewise", "nearest_atoms": ["Zr1 | 0.40 -0.08 1.86 | -0.01 -0.03 -0.01 | 0.00 0.01 | 2.75 2.75", "Cu1 | -0.40 0.08 -1.86 | 0.00 0.00 0.00 | 0.00 0.64 | 1.24 1.09", "O1 | 0.06 -1.49 -2.63 | 0.04 -0.08 -0.04 | 0.00 0.08 | -1.21 -1.32", "O2 | -0.86 1.64 -1.08 | -0.04 0.08 0.04 | 0.00 0.08 | -1.21 -1.32", "O3 | -0.40 -0.72 -0.23 | 0.01 -0.04 0.10 | 0.00 0.08 | -1.21 -1.32", "O4 | -0.40 0.87 -3.48 | -0.01 0.03 -0.09 | 0.00 0.08 | -1.22 -1.33", "O5 | -0.76 -1.62 2.48 | -0.01 -0.01 0.04 | 0.00 0.00 | -1.35 -1.35", "O6 | -1.37 0.96 1.53 | 0.00 -0.01 0.04 | 0.00 0.00 | -1.35 -1.35", "O7 | 1.05 1.34 3.24 | 0.00 0.00 0.00 | 0.00 0.00 | -1.39 -1.40", "O8 | 1.89 -1.26 0.82 | 0.03 0.00 0.01 | 0.00 0.00 | -1.40 -1.40", "O9 | 1.48 1.42 0.61 | 0.00 -0.01 0.00 | 0.00 0.00 | -1.40 -1.40", "O10 | 1.54 -1.17 3.46 | 0.00 0.00 0.00 | 0.00 0.00 | -1.40 -1.40", "Hf1 | 1.55 -0.14 -3.54 | -0.05 -0.01 0.00 | 0.00 0.00 | 2.73 2.72", "Hf2 | -2.35 0.30 -0.17 | 0.05 0.01 0.00 | 0.00 0.00 | 2.73 2.72", "Hf3 | -1.21 0.23 -5.55 | 0.01 0.03 0.01 | 0.00 0.01 | 2.79 2.79"]}, "curves_in_HSE06": {"columns": "x | Q in u½Å | the cell's energy in eV above its own minimum, of Zr_Hf–Cu_i(+3) | of Zr_Hf–Cu_i(+2). Brackets mark a point that the curve leaves out, as one charge's electrons are changing their state there or before it, and a dash one that wasn't obtained.", "points": ["-1.65 | -3.24 | 2.622 | 6.563", "-1.24 | -2.44 | 1.419 | 4.562", "-0.84 | -1.65 | 0.617 | 2.975", "-0.43 | -0.84 | 0.153 | 1.740", "0.00 | 0.00 | 0.000 | 0.830", "0.25 | 0.49 | 0.049 | 0.459", "0.50 | 0.98 | 0.190 | 0.201", "0.75 | 1.48 | 0.415 | 0.049", "1.00 | 1.97 | 0.715 | 0.000", "1.42 | 2.80 | 1.352 | 0.134", "1.89 | 3.73 | (2.188) | 0.590", "2.39 | 4.70 | (3.097) | 1.389", "2.92 | 5.75 | – | 2.586"]}, "host_crystal": {"primitive_cell_Å": ["5.1136 0.0000 -0.0068", "0.0000 5.1816 0.0000", "-0.8647 0.0000 5.2237"], "supercell_matrix": [[-1, 2, -1], [1, 2, 1], [2, -1, -1]], "nearest_image_Å": 12.4, "means_over_directions_in_r²SCAN": {"optical_permittivity": 4.55, "static_permittivity": 17.6, "mean_longitudinal_optical_phonon_meV": 83}, "masses_of_one_band_and_valley_in_HSE06": {"electron": {"density_of_states": 1.6, "harmonic_mean": 1.3}, "hole": {"density_of_states": 3.1, "harmonic_mean": 2.7}}}, "run_times": ["HSE06 relaxation and search for lower electronic states in our DFT code, 3 runs (145 atoms): 33 to 36 s each on one H100.", "HSE06 in our DFT code: both charges' relaxations, the points of both curves, and the searches for lower electronic states (145 atoms): 325 s on one H100.", "HSE06 relaxation of the perfect supercell, and band edges in the primitive cell, in our DFT code (144 atoms): 19 s on one H200.", "HSE06 electron–phonon couplings with the band edges in our DFT code (145 atoms): 167 s on one H100.", "DD-r²SCAN in our DFT code: both charges' relaxations, the points of both curves, and the searches for lower electronic states (145 atoms): 354 s on one H100.", "DD-r²SCAN relaxation of the perfect supercell, and band edges in the primitive cell, in our DFT code (144 atoms): 17 s on one H200.", "HISS in our DFT code: both charges' relaxations, the points of both curves, and the searches for lower electronic states (145 atoms): 305 s on one H100.", "HISS relaxation of the perfect supercell, and band edges in the primitive cell, in our DFT code (144 atoms): 49 s on one H200.", "r²SCAN in our DFT code: both charges' relaxations, the points of both curves, and the searches for lower electronic states (145 atoms): 1,348 s on 32 vCPUs (Intel Xeon 6975P-C).", "r²SCAN relaxation of the perfect supercell, and band edges in the primitive cell, in our DFT code (144 atoms): 20 s on 32 vCPUs (AMD EPYC)."]}